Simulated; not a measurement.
{"formula": "YTa7O19", "space_group": "P-6c2", "property": "vacancy", "of": {"defect": "Ta vacancy", "site": ["Ta", "12l", 0.0268, 0.3334, 0.1557], "charge": 0}, "method": {"name": "r²SCAN supercell, relaxed in a fixed cell", "program": "dft", "known_error": "In 25 pure metals the vacancy's energy was 0.3 eV from the measured one on average and up to 1.1 eV off, and five vacancies other than O's in compounds with a gap were 0.2 to 1.1 eV too low; no alloy or metallic compound was checked, and of magnetic compounds only two oxides, whose O vacancies were 0.3 and 0.9 eV too high."}, "notes": ["It is in a supercell of 162 atoms that repeats every 10.8 Å.", "In the compound the chemical potential of Ta is at most its element's, and wherever it is lower, the vacancy costs less by as much.", "Only the neutral defect was calculated, though in a crystal with a gap a charged one may cost less.", "An element's sites are numbered in the order in which the structure lists them.", "The values leave out spin–orbit coupling.", "The remaining notes are on the crystal's structure and ground state.", "In a wide-gap oxide of Ti, V, Nb, Ta, Mo or W, the gap in r²SCAN is typically 0 to 15% below the measured edge of absorption, by our tests.", "With spin–orbit coupling a gap in r²SCAN is usually too narrow, so it needn't be nearer the real one than the gap without."], "caution": "The crystal's structure or ground state is in some doubt; see the notes after the results.", "structure": {"cell": {"a": 6.211, "c": 19.904}, "sites": [["Y", "2a", 0, 0, 0], ["Ta", "2c", "1/3", "2/3", 0], ["Ta", "12l", 0.0268, 0.3334, 0.1557], ["O", "4g", 0, 0, 0.1312], ["O", "4h", "1/3", "2/3", 0.1663], ["O", "6k", 0.0447, 0.2899, 0.25], ["O", "12l", 0.0965, 0.378, 0.0559], ["O", "12l", 0.4205, 0.087, 0.6533]], "relaxed_in": "r²SCAN", "starting_structure": "a calculated one from the Materials Project"}, "values": {"formation_energy_with_its_atom_put_in_its_element_eV": 15.03, "the_same_with_no_atom_moved_eV": 20.5, "element_as": "bcc Ta (space group Im-3m)", "change_of_net_moment_muB": 1.0}, "ground_state": {"method": "r²SCAN", "program": "dft", "energy_above_hull_meV_per_atom": 0, "magnetic_order": "none"}, "notes_on_the_results": {"notes": ["Of the sites that DFT relaxed, the cheapest is Ta2.", "Relaxing moves the nearest atoms: 6 O by between 0.29 Å inwards and 0.20 Å outwards. That counts only the distance from the site, and the whole move is up to 2.15 Å. The distances that shorten by 0.4 Å or more, to under 3.6 Å, are 1 O–O from 2.80 to 1.30 Å, 1 O–O from 2.65 to 1.40 Å, 1 O–Ta from 3.77 to 2.94 Å, 1 O–Ta from 4.29 to 3.00 Å, 1 O–Ta from 3.77 to 3.30 Å, 1 O–Ta from 5.35 to 3.56 Å and 14 more, which may include new bonds. One further O atom moves by 1.5 Å.", "The crystal's gap in r²SCAN is 3.80 eV, and the vacancy leaves 1.0 electrons in it, about 0.4 eV above the valence band, and 1.0 empty states in it, about 2.1 eV above the valence band. Further filled levels lie up to about 0.1 eV above the valence band.", "A learned potential (PET-OMat) gave DFT its first guess. It also pushed the atoms around this vacancy to look for other minima, and the lowest that it reached in that way led DFT to the form that counts. Such a search can miss a still lower one. Ten further starting structures for DFT, on one of the sites, had a new bond or two between the vacancy's anions, or one anion moved into the empty site. Those gave no clearly lower form. Also relaxed: Ta2 from its first guess, 0.47 eV higher (its largest move is O's 1.39 Å, its shortest new contact is O–O at 1.33 Å and its highest filled level lies about 0.4 eV above the valence band); Ta2 from a starting structure with bonded anions, 0.64 eV higher (its largest move is O's 1.51 Å, its shortest new contact is O–O at 1.31 Å and its highest filled level lies about 0.3 eV above the valence band); Ta2 from a starting structure with bonded anions, 0.84 eV higher (its largest move is O's 3.06 Å, its shortest new contact is O–O at 1.27 Å and its highest filled level lies about 0.4 eV above the valence band); Ta2 from a starting structure with bonded anions, 1.38 eV higher; Ta2 from a starting structure with an anion in the empty site, 1.58 eV higher; Ta2 from a starting structure with an anion in the empty site, 1.68 eV higher; Ta2 from the undistorted crystal, 1.99 eV higher; Ta2 from a starting structure with bonded anions, 2.52 eV higher; Ta2 from a starting structure with bonded anions, 2.72 eV higher. A further site was relaxed only with that potential, which can't rule out Ta1.", "The remaining notes are on the crystal's structure and ground state.", "The ground state's band edges weren't searched for again with spin–orbit coupling, so its gap with that may be too wide."]}, "run_times": {"this_property": ["Choice of a supercell: 1 s on 16 vCPUs (Intel Xeon).", "The learned potential PET-OMat, relaxations of a supercell with a vacancy (161 atoms, 2 defect positions): 5.8 min on 16 vCPUs (Intel Xeon).", "r²SCAN relaxation in a fixed cell, 27 runs (4 k-points): from 1.9 min (161 atoms, 16 steps) to 9.8 min (161 atoms, 24 steps) on 16 vCPUs, summing to 2.2 h.", "r²SCAN single point, 29 runs: from 21 s (54 atoms, 54 k-points) to 7.2 min (161 atoms, 18 k-points, spin-polarised) on 16 vCPUs, summing to 67 min.", "r²SCAN single point (54 atoms, 12 k-points): 16 s on 4 vCPUs (AMD EPYC).", "Together these used 55 vCPU-hours.", "Its runs, timed or not, include those on the perfect crystal, but not any shared ones behind its element's energy."]}}